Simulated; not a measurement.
{"formula": "Pd7ZnAs2", "space_group": "I4/mmm", "property": "Bader charges", "method": {"name": "r²SCAN, with Bader's analysis of the density", "program": "our DFT code", "known_error": "In our tests on over 100 crystals, our DFT code's and VASP's mean charges of an element differed by 0.01 e in the median, and by about 0.3 e at most, in perchlorates, where our DFT code's match a calculation with all the electrons."}, "notes": ["Sites are numbered by element in the order of the structure's list, and are given only where an element's atoms differ by 0.05 e or more.", "A Bader charge is not an oxidation state: in a salt it's usually smaller, and in an alloy it also counts how the atoms share the space.", "Our own script averages the atoms' charges, and gives any maximum of the density on a bond between two like atoms of a non-metal or metalloid to those atoms.", "Electrons between the atoms, as in an electride, count as an atom's unless the density has a maximum there."], "structure": {"cell": {"a": 3.986, "c": 19.913}, "sites": [["Pd", "2a", 0, 0, 0], ["Pd", "4d", 0, 0.5, 0.25], ["Pd", "8g", 0, 0.5, 0.0959], ["Zn", "2b", 0, 0, 0.5], ["As", "4e", 0, 0, 0.169]], "relaxed_in": "r²SCAN", "starting_structure": "a calculated one from the Alexandria database"}, "values": {"mean_charges_e": {"Pd": -0.13, "Zn": 0.57, "As": 0.16}, "charges_of_unlike_sites_e": {"Pd1": -0.23, "Pd2": -0.03, "Pd3": -0.15}, "mean_basin_volumes_Å3": {"Pd": 16.8, "Zn": 11.7, "As": 14.6}}, "ground_state": {"method": "r²SCAN", "program": "our DFT code", "energy_above_hull_meV_per_atom": 18, "magnetic_order": "none"}, "run_times": {"this_property": ["Our DFT code, r²SCAN single point with Bader charges (10 atoms, 675 k-points): 32 s on 4 vCPUs (AMD EPYC)."]}}